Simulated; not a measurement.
{"formula": "TiNb14Cr", "space_group": "Cmmm", "property": "orbital make-up of the electronic states", "method": {"name": "r²SCAN, with Löwdin's projections of the states", "program": "our DFT code", "known_error": "In our tests on 61 crystals, our DFT code and VASP agreed within 0.05 eV on a centre and 1 point on a share nine times in ten, but another choice of orbitals often changes a share by 10 to 60% of itself, and typically moves a centre by 0.1 eV, or by 0.3 for an early metal's d and 0.7 for a metal's p."}, "notes": ["Our DFT code projects the states on free atoms' orbitals, made orthogonal by Löwdin's method, and our own script averages over energy, so counts and shares are approximate.", "A shell's centre is the mean energy of the middle 80% of its filled states, over all its element's atoms, and its marks are the means around their 10% and 90% points. Its count includes its share of the bonds, so a formally empty shell has one too.", "Energies are from the Fermi level, and states are counted down to −17 eV. A shell may have gaps between its marks, so its centre is a mean and needn't be a level. Weight in a distant band can pull a mark far out, and the centre too.", "Densities of states are of both spins, and are converged to about 5%, except beside narrow peaks and in dips. Those at the Fermi level are averaged over about 0.1 eV, so beside a steep edge they take in its tail.", "The rest of the states lies in shells that aren't named, such as most elements' outer s, or in no orbital, as between the atoms. Most metals' empty p shells aren't projected on, so their neighbours' counts and shares take in part of that weight.", "The remaining notes are on the crystal's structure and ground state.", "r²SCAN puts the magnetic metals Cr, Fe and Co too low in energy beside many of their compounds, so one that has been made can seem unstable, most of all where that element is among its competing phases.", "r²SCAN can give a metal moments that are too large, or that the real one lacks, and can choose the wrong order."], "structure": {"cell": {"a": 6.6, "b": 9.248, "c": 9.293}, "sites": [["Ti", "2a", 0, 0, 0], ["Nb", "2c", 0.5, 0, 0.5], ["Nb", "2d", 0, 0, 0.5], ["Nb", "4e", 0.25, 0.25, 0], ["Nb", "4f", 0.25, 0.25, 0.5], ["Nb", "8n", 0, 0.2491, 0.2439], ["Nb", "8o", 0.2514, 0, 0.2473], ["Cr", "2b", 0.5, 0, 0]], "relaxed_in": "r²SCAN", "starting_structure": "a guess, made by putting other elements into a known structure and scaling its cell"}, "values": {"filled_shells": {"Ti 3d": {"electrons_per_atom": 2.8, "centre_eV": -1.34, "lower_mark_eV": -3.0, "upper_mark_eV": -0.2}, "Nb 4d": {"electrons_per_atom": 4.3, "centre_eV": -1.69, "lower_mark_eV": -3.3, "upper_mark_eV": -0.3}, "Cr 3d": {"electrons_per_atom": 4.9, "centre_eV": -2.01, "lower_mark_eV": -3.1, "upper_mark_eV": -0.6}}, "states_at_the_fermi_level_per_eV_per_atom": 1.18, "mean_states_per_eV_per_atom_in_ranges_from_the_fermi_level": {"−1.5 to 0 eV": 1.44, "−0.3 to 0 eV": 1.45, "0 to 0.3 eV": 1.08, "0 to 1.5 eV": 0.75}, "shares_at_the_fermi_level_percent": {"Nb 4d": 75, "Ti 3d": 6, "Cr 3d": 4, "the rest": 15}, "states_at_the_fermi_level_per_eV_per_atom_of_its_element": {"Ti 3d": 1.21, "Nb 4d": 1.01, "Cr 3d": 0.79}}, "ground_state": {"method": "r²SCAN", "program": "our DFT code", "energy_above_hull_meV_per_atom": 41, "magnetic_order": "ferrimagnetic"}, "notes_on_the_results": {"notes": ["Within 1.5 eV of the Fermi level the density of states, per eV and atom and averaged over about 0.1 eV, is highest (1.74) at −1.40 eV. It stays above half of that from −1.93 to +0.47 eV, which reaches beyond those 1.5 eV. Within 1.5 eV of the Fermi level it is lowest (0.53) at the upper end of that range."]}, "run_times": {"this_property": ["Our DFT code, r²SCAN single point with density of states (16 atoms, 196 k-points, 1,008-point k-mesh for the density of states, spin-polarised): 70 s on 16 vCPUs (AMD EPYC)."]}}